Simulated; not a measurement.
{"formula": "Ti6Pd5Au", "space_group": "Cmmm", "property": "plasma frequency and Fermi velocity", "method": {"name": "r²SCAN", "program": "The DFT code and BoltzTraP2 26.3.1", "known_error": "In our tests on 28 metals, its plasma frequencies missed the measured ones by 13% in the median and were mostly too high, most of all in the magnets Fe and FeSn, at 1.7 and 2.6 times the measured."}, "notes": ["BoltzTraP2 interpolated the bands from 9638 irreducible k-points. The sums over the Fermi surface are at 300 K, without spin–orbit coupling. The plasma frequency is Drude's, unscreened. All electrons are taken to have one mean free path λ, which isn't calculated. Correlations that make electrons heavier are left out.", "These are the figures of the magnetic order that is given, and can change much with that order.", "The remaining notes are on the crystal's structure and ground state.", "r²SCAN can give a metal moments that are too large, or that the real one lacks, and can choose the wrong order."], "values": {"plasma_frequency_eV": 4.77, "rms_fermi_velocity_1e5_m_per_s": 4.15, "resistivity_times_mean_free_path_1e-16_ohm_m2": 9.49, "lowest_plasma_frequency_eV": 4.43, "highest_plasma_frequency_eV": 5.33, "resistivity_times_mean_free_path_along_best_axis_1e-16_ohm_m2": 7.93, "resistivity_times_mean_free_path_along_worst_axis_1e-16_ohm_m2": 10.6}, "structure": {"cell": {"a": 4.003, "b": 12.021, "c": 7.803}, "sites": [["Ti", "4k", 0, 0, 0.2449], ["Ti", "8n", 0, 0.3324, 0.2479], ["Pd", "2b", 0.5, 0, 0], ["Pd", "4i", 0, 0.1667, 0], ["Pd", "4j", 0, 0.1678, 0.5], ["Au", "2c", 0.5, 0, 0.5]], "relaxed_in": "r²SCAN", "starting_structure": "a calculated one from the Alexandria database"}, "ground_state": {"method": "r²SCAN", "program": "dft", "energy_above_hull_meV_per_atom": 22, "magnetic_order": "antiferromagnetic"}, "notes_on_the_results": {"notes": ["The plasma frequency is 5.33 eV along c, 4.48 along a and 4.43 along b, with a root mean square of 4.77. On their own k-mesh, these sums have 0.79 states per eV and atom at the Fermi level.", "The resistivity times λ is 7.93 × 10⁻¹⁶ Ω m² along c, 10.5 along a and 10.6 along b, with a harmonic mean of 9.49."]}, "run_times": {"this_property": ["r²SCAN single point with band energies, 41 runs (12 atoms, 480 k-points, spin-polarised): from 26 s (bands at 81 k-points) to 2.7 min (bands at 320 k-points) on 16 vCPUs, summing to 66 min.", "BoltzTraP2, band interpolation and Boltzmann transport, 4 runs (12 atoms, 22 bands): from 9 s (81 irreducible k-points) to 22 s (1,254 irreducible k-points) on 4 vCPUs (AMD EPYC), summing to 51 s.", "BoltzTraP2, band interpolation and Boltzmann transport, 2 runs (12 atoms, 22 bands): 63 s (3,474 irreducible k-points) and 9.8 min (9,638 irreducible k-points) on 32 vCPUs (AMD EPYC).", "Together these used 23 vCPU-hours."]}}